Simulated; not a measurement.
{"material": "amorphous Sr₀.₇Y₀.₃O₁.₁₅ on Ge", "family": "amorphous insulators on silicon, germanium and other cubic channels", "design": {"channel": "Ge", "host": "Sr", "guest": "Y", "share": 0.3, "nitrogen": 0}, "what": "one periodic stack of amorphous Sr₀.₇Y₀.₃O₁.₁₅ and Ge(001), with two interfaces", "formula": "Sr42Y18Ge88O85", "method": "A stack is periodic, with two abrupt interfaces on Ge(001), and has no native oxide, interlayer, hydrogen or fixed charge. The insulator has just enough extra anions to take the electrons of the faces' cut bonds. The insulator was melted and quenched between the faces by the learned potential PET-MAD, with every mass set to 25 u, under restraints that keep the channel whole, its back bonds free of anions, the anions apart and the film unpolarised. Then r²SCAN relaxed it for up to about eight steps at one k-point, with the channel's inner planes held, and lined up the two sides by the potentials at their atoms. The insulator's edges are medians over 6 cells of the glass alone, which PET-MAD quenched and r²SCAN relaxed. They are from PBE0 with 1/ε∞ of exact exchange, in one snapshot of PET-MAD's zero-point and 300 K vibrations. The channel's edges are HSE06's at r²SCAN's lattice, with the valence edge raised as spin–orbit coupling raises r²SCAN's. The code is our DFT code, but for the channel's lattice and spin–orbit shift and the glass's ε∞, which are VASP's.", "check_against_measurements": {"summary": "This method failed its check, against internal photoemission from one group on 12 channels and photoemission from seven groups on silicon. Between channels, a change in the insulator's conduction edge over the channel's valence edge was 0.68 eV off (root mean square), where 0.5 was allowed and predicting no change gives 0.70. A change of insulator was 0.69 eV off for electrons, against 0.64, and 0.87 for holes, against 0.92. Without silica, both were about twice as far off as predicting no change. Against internal photoemission, the conduction edges of insulators other than silica lay 0.5 eV too low on silicon, on average, and 0.5 eV too high on germanium. Barriers for holes were 0.7 eV too high on average, and Al₂O₃'s and HfO₂'s on silicon 0.9 to 2.3 eV too high. Nine of the alloy channels weren't compared, SiGe among them. The channel's gap, which the barrier for electrons subtracts, is unchecked, as are the density, the permittivity and the bonds.", "properties": {}}, "caveats": ["The potential feels no long-range field, and it sets where the ions near the interface end up, and so the interface's dipole. Melting eight pairs again in r²SCAN moved their mean barriers by up to 0.7 eV, and the standard errors leave that out.", "A stack has a gap if r²SCAN gives it over 0.3 eV at its one k-point. The others are averaged in, and the mean is unsound if they are the majority.", "By our own rule, a cell is partly crystallised if its cations' strongest Bragg peak is over half a perfect crystal's. Glassy ones have 0.15 to 0.4 of it, and some lie between.", "The hybrid's gaps of these glasses can miss those of real films by about 2 eV either way. Silica's is 9.9 eV against a measured 8.9 (Afanas'ev and Stesmans, 2000)."], "this_stack": {"electron_barrier_ev": 2.056, "hole_barrier_ev": 1.997, "r2scan_gap_at_one_k_point_ev": 0.796}, "mean_of_all_stacks": {"electron_barrier_ev": 2.061, "hole_barrier_ev": 1.992, "percent_with_a_gap": 100.0}, "partly_crystallised": false, "strongest_bragg_peak_of_the_cations": 0.228, "mean_atom_of_the_channel_faces": {"bonds_to_insulator_anions": 2.0, "bonds_to_insulator_cations": 0.0, "bonds_along_the_face": 0.0, "share_with_under_four_bonds": 0.0}, "largest_force_left_ev_angstrom": 0.395, "quench_ps": 13.8, "structure_from_learned_potential": {"lattice_angstrom": [[11.361, 0.0, 0.0], [0.0, 11.361, 0.0], [0.0, 0.0, 36.775]], "sites_fractional": [["Ge", 0.9941, 0.9838, 0.3878], ["Ge", 0.271, 0.2854, 0.3849], ["Ge", 0.0145, 0.4961, 0.3759], ["Ge", 0.2291, 0.705, 0.3908], ["Ge", 0.5141, 0.0155, 0.3921], ["Ge", 0.7319, 0.232, 0.3921], ["Ge", 0.4874, 0.4967, 0.3816], ["Ge", 0.7769, 0.7708, 0.3941], ["Ge", 0.1357, 0.3703, 0.3404], ["Ge", 0.3807, 0.1285, 0.3515], ["Ge", 0.1312, 0.8655, 0.3518], ["Ge", 0.3724, 0.6308, 0.3453], ["Ge", 0.6263, 0.3702, 0.3492], ["Ge", 0.8749, 0.1248, 0.3511], ["Ge", 0.6298, 0.8764, 0.3531], ["Ge", 0.8736, 0.6321, 0.3489], ["Ge", 0.9969, 0.2451, 0.309], ["Ge", 0.2527, 0.9998, 0.3126], ["Ge", 0.0018, 0.7519, 0.3099], ["Ge", 0.2549, 0.5044, 0.306], ["Ge", 0.5007, 0.2489, 0.3097], ["Ge", 0.7503, 0.0001, 0.3112], ["Ge", 0.5051, 0.7566, 0.3106], ["Ge", 0.7504, 0.5008, 0.3109], ["Ge", 0.125, 0.125, 0.2703], ["Ge", 0.375, 0.375, 0.2703], ["Ge", 0.125, 0.625, 0.2703], ["Ge", 0.375, 0.875, 0.2703], ["Ge", 0.625, 0.125, 0.2703], ["Ge", 0.875, 0.375, 0.2703], ["Ge", 0.625, 0.625, 0.2703], ["Ge", 0.875, 0.875, 0.2703], ["Ge", 0.0, 0.0, 0.2317], ["Ge", 0.25, 0.25, 0.2317], ["Ge", 0.0, 0.5, 0.2317], ["Ge", 0.25, 0.75, 0.2317], ["Ge", 0.5, 0.0, 0.2317], ["Ge", 0.75, 0.25, 0.2317], ["Ge", 0.5, 0.5, 0.2317], ["Ge", 0.75, 0.75, 0.2317], ["Ge", 0.125, 0.375, 0.1931], ["Ge", 0.375, 0.125, 0.1931], ["Ge", 0.125, 0.875, 0.1931], ["Ge", 0.375, 0.625, 0.1931], ["Ge", 0.625, 0.375, 0.1931], ["Ge", 0.875, 0.125, 0.1931], ["Ge", 0.625, 0.875, 0.1931], ["Ge", 0.875, 0.625, 0.1931], ["Ge", 0.0, 0.25, 0.1545], ["Ge", 0.25, 0.0, 0.1545], ["Ge", 0.0, 0.75, 0.1545], ["Ge", 0.25, 0.5, 0.1545], ["Ge", 0.5, 0.25, 0.1545], ["Ge", 0.75, 0.0, 0.1545], ["Ge", 0.5, 0.75, 0.1545], ["Ge", 0.75, 0.5, 0.1545], ["Ge", 0.125, 0.125, 0.1158], ["Ge", 0.375, 0.375, 0.1158], ["Ge", 0.125, 0.625, 0.1158], ["Ge", 0.375, 0.875, 0.1158], ["Ge", 0.625, 0.125, 0.1158], ["Ge", 0.875, 0.375, 0.1158], ["Ge", 0.625, 0.625, 0.1158], ["Ge", 0.875, 0.875, 0.1158], ["Ge", 0.0036, 0.9997, 0.0767], ["Ge", 0.2434, 0.2541, 0.0752], ["Ge", 0.9997, 0.503, 0.0761], ["Ge", 0.2523, 0.7483, 0.0759], ["Ge", 0.4969, 0.0059, 0.0754], ["Ge", 0.7476, 0.2482, 0.0769], ["Ge", 0.5014, 0.5008, 0.0765], ["Ge", 0.7433, 0.7548, 0.0761], ["Ge", 0.123, 0.3851, 0.0343], ["Ge", 0.364, 0.1252, 0.036], ["Ge", 0.1277, 0.8749, 0.0372], ["Ge", 0.3903, 0.6361, 0.0369], ["Ge", 0.6194, 0.3692, 0.0377], ["Ge", 0.8782, 0.1264, 0.0395], ["Ge", 0.6276, 0.8894, 0.0357], ["Ge", 0.8697, 0.6276, 0.0391], ["Ge", 0.9727, 0.2689, 0.9989], ["Ge", 0.2597, 0.9813, 0.9951], ["Ge", 0.9817, 0.7664, 0.0012], ["Ge", 0.2728, 0.5061, 0.9986], ["Ge", 0.4722, 0.265, 0.9974], ["Ge", 0.7726, 0.9976, 0.9973], ["Ge", 0.4941, 0.7844, 0.9951], ["Ge", 0.761, 0.4823, 0.0019], ["Sr", 0.0652, 0.8847, 0.772], ["O", 0.102, 0.2394, 0.6491], ["O", 0.2563, 0.5774, 0.9567], ["O", 0.6431, 0.2852, 0.5965], ["Y", 0.8326, 0.0043, 0.8441], ["Sr", 0.5088, 0.1562, 0.5652], ["O", 0.3704, 0.8757, 0.9803], ["O", 0.7026, 0.7104, 0.638], ["Sr", 0.4965, 0.747, 0.4492], ["O", 0.3212, 0.4989, 0.809], ["Sr", 0.997, 0.3034, 0.8676], ["O", 0.4661, 0.7984, 0.8018], ["Sr", 0.7519, 0.4697, 0.8587], ["O", 0.6703, 0.1541, 0.7052], ["O", 0.1611, 0.1862, 0.4977], ["O", 0.4256, 0.645, 0.881], ["Y", 0.0151, 0.349, 0.6943], ["O", 0.572, 0.5439, 0.5821], ["O", 0.6295, 0.1975, 0.5111], ["O", 0.3022, 0.0512, 0.697], ["Sr", 0.2455, 0.0429, 0.4609], ["Y", 0.0902, 0.5674, 0.9169], ["Sr", 0.1352, 0.6445, 0.7148], ["Sr", 0.2044, 0.0937, 0.8452], ["Y", 0.358, 0.4516, 0.6982], ["O", 0.3991, 0.7738, 0.6027], ["Y", 0.568, 0.6797, 0.6853], ["O", 0.8297, 0.8563, 0.8875], ["O", 0.1358, 0.9366, 0.5153], ["O", 0.4952, 0.0594, 0.7613], ["O", 0.3809, 0.3132, 0.5763], ["O", 0.2048, 0.0248, 0.9527], ["O", 0.127, 0.2337, 0.5746], ["O", 0.4155, 0.1888, 0.8453], ["O", 0.1779, 0.4231, 0.7316], ["Sr", 0.5681, 0.3966, 0.4666], ["O", 0.876, 0.8773, 0.9829], ["O", 0.8601, 0.3219, 0.6533], ["Sr", 0.8488, 0.5849, 0.7705], ["O", 0.2567, 0.0162, 0.6091], ["Y", 0.727, 0.1056, 0.4721], ["O", 0.2076, 0.2771, 0.4281], ["O", 0.9088, 0.5614, 0.8971], ["O", 0.7426, 0.9228, 0.4894], ["O", 0.1496, 0.2684, 0.8054], ["Y", 0.2693, 0.2185, 0.619], ["Sr", 0.8417, 0.5272, 0.6384], ["O", 0.5494, 0.7481, 0.9522], ["O", 0.9015, 0.1113, 0.5012], ["Y", 0.4284, 0.9504, 0.6332], ["Y", 0.1372, 0.4624, 0.7907], ["Sr", 0.6012, 0.7826, 0.8582], ["O", 0.7935, 0.2528, 0.8764], ["O", 0.9535, 0.4455, 0.8161], ["O", 0.421, 0.2955, 0.7253], ["O", 0.7549, 0.0702, 0.9562], ["O", 0.7697, 0.2706, 0.4373], ["Sr", 0.0103, 0.252, 0.4541], ["O", 0.3708, 0.4027, 0.4004], ["Y", 0.5045, 0.4033, 0.6173], ["Y", 0.2312, 0.4857, 0.4498], ["O", 0.2058, 0.5715, 0.5551], ["Sr", 0.5488, 0.6042, 0.7849], ["O", 0.7891, 0.1261, 0.7975], ["O", 0.1213, 0.5881, 0.4011], ["O", 0.9248, 0.4491, 0.5772], ["Y", 0.7259, 0.7291, 0.5054], ["O", 0.7386, 0.7186, 0.437], ["Sr", 0.8772, 0.8254, 0.6122], ["Sr", 0.8032, 0.7088, 0.9351], ["Sr", 0.3491, 0.8682, 0.7298], ["O", 0.6689, 0.6283, 0.7313], ["O", 0.0343, 0.168, 0.7241], ["Sr", 0.7136, 0.1553, 0.642], ["O", 0.0187, 0.2102, 0.9574], ["O", 0.6181, 0.0018, 0.8469], ["O", 0.6095, 0.393, 0.7896], ["Sr", 0.674, 0.3728, 0.7225], ["Y", 0.0195, 0.5899, 0.5431], ["O", 0.8596, 0.3697, 0.9838], ["Sr", 0.3714, 0.4217, 0.8688], ["Sr", 0.4979, 0.0736, 0.8984], ["O", 0.3686, 0.383, 0.9821], ["O", 0.3708, 0.6432, 0.7092], ["O", 0.5852, 0.9643, 0.5951], ["O", 0.71, 0.5212, 0.4965], ["Y", 0.4401, 0.9836, 0.8137], ["O", 0.291, 0.691, 0.4346], ["O", 0.1437, 0.6992, 0.8802], ["O", 0.0792, 0.4645, 0.4854], ["Y", 0.0613, 0.0969, 0.5368], ["Sr", 0.4989, 0.5427, 0.9357], ["Sr", 0.4139, 0.5816, 0.5386], ["O", 0.1245, 0.8508, 0.7112], ["O", 0.6289, 0.1147, 0.4104], ["Sr", 0.9624, 0.0107, 0.9283], ["Sr", 0.2906, 0.7067, 0.831], ["Sr", 0.6423, 0.2254, 0.8324], ["O", 0.9249, 0.6915, 0.5015], ["O", 0.2482, 0.9836, 0.791], ["Sr", 0.3093, 0.7922, 0.9166], ["O", 0.0344, 0.5341, 0.6661], ["O", 0.0048, 0.0791, 0.8676], ["Sr", 0.2171, 0.8376, 0.5701], ["Sr", 0.2266, 0.357, 0.5311], ["O", 0.547, 0.5538, 0.421], ["O", 0.8992, 0.0789, 0.5956], ["O", 0.3707, 0.4572, 0.487], ["O", 0.7597, 0.794, 0.5612], ["Sr", 0.878, 0.54, 0.4566], ["O", 0.3633, 0.9386, 0.8717], ["Y", 0.5901, 0.7475, 0.5885], ["O", 0.8841, 0.8797, 0.8036], ["O", 0.5459, 0.4789, 0.6728], ["O", 0.5063, 0.8778, 0.6843], ["Sr", 0.4185, 0.3128, 0.789], ["O", 0.0388, 0.7204, 0.5903], ["O", 0.0126, 0.6993, 0.9598], ["O", 0.9528, 0.41, 0.4096], ["O", 0.6977, 0.5254, 0.961], ["O", 0.4415, 0.958, 0.4301], ["O", 0.7217, 0.6447, 0.8251], ["O", 0.1723, 0.3882, 0.9004], ["Sr", 0.1111, 0.0285, 0.6748], ["Sr", 0.1833, 0.5733, 0.6206], ["O", 0.8822, 0.4099, 0.7341], ["Sr", 0.9325, 0.2564, 0.7773], ["O", 0.0852, 0.6603, 0.781], ["Sr", 0.7091, 0.2864, 0.9339], ["Sr", 0.9388, 0.714, 0.8471], ["Sr", 0.749, 0.0074, 0.5521], ["Y", 0.9692, 0.2644, 0.6071], ["Y", 0.4786, 0.1295, 0.7031], ["Sr", 0.9593, 0.8877, 0.4759], ["Sr", 0.2213, 0.1711, 0.7484], ["Sr", 0.7044, 0.008, 0.7535], ["O", 0.4973, 0.2062, 0.9543], ["O", 0.8904, 0.8776, 0.4073], ["O", 0.3145, 0.4124, 0.6428], ["O", 0.5354, 0.7353, 0.516], ["O", 0.4618, 0.1544, 0.6404], ["O", 0.5722, 0.3991, 0.8928], ["Sr", 0.7272, 0.4071, 0.5506], ["O", 0.0554, 0.0357, 0.4287], ["Sr", 0.2229, 0.2476, 0.9458]]}, "structure_after_r2scan": {"lattice_angstrom": [[11.361, 0.0, 0.0], [0.0, 11.361, 0.0], [0.0, 0.0, 36.775]], "sites_fractional": [["Ge", 0.9939, 0.982, 0.3871], ["Ge", 0.2697, 0.2866, 0.3842], ["Ge", 0.0118, 0.4947, 0.3751], ["Ge", 0.2284, 0.7016, 0.3887], ["Ge", 0.5121, 0.0171, 0.391], ["Ge", 0.7309, 0.2242, 0.3925], ["Ge", 0.4899, 0.4916, 0.3807], ["Ge", 0.7765, 0.7721, 0.3924], ["Ge", 0.134, 0.3707, 0.3398], ["Ge", 0.3788, 0.1292, 0.351], ["Ge", 0.1295, 0.8645, 0.351], ["Ge", 0.375, 0.6269, 0.3447], ["Ge", 0.6283, 0.3655, 0.3493], ["Ge", 0.8753, 0.1234, 0.3512], ["Ge", 0.628, 0.8771, 0.3525], ["Ge", 0.8727, 0.6315, 0.3483], ["Ge", 0.9962, 0.2443, 0.3085], ["Ge", 0.2519, 0.9988, 0.3118], ["Ge", 0.0011, 0.7507, 0.3092], ["Ge", 0.2548, 0.5035, 0.3055], ["Ge", 0.5004, 0.2485, 0.3092], ["Ge", 0.7502, 0.9998, 0.3107], ["Ge", 0.5046, 0.7559, 0.3098], ["Ge", 0.7497, 0.4989, 0.3104], ["Ge", 0.125, 0.125, 0.2703], ["Ge", 0.375, 0.375, 0.2703], ["Ge", 0.125, 0.625, 0.2703], ["Ge", 0.375, 0.875, 0.2703], ["Ge", 0.625, 0.125, 0.2703], ["Ge", 0.875, 0.375, 0.2703], ["Ge", 0.625, 0.625, 0.2703], ["Ge", 0.875, 0.875, 0.2703], ["Ge", 0.0, 0.0, 0.2317], ["Ge", 0.25, 0.25, 0.2317], ["Ge", 0.0, 0.5, 0.2317], ["Ge", 0.25, 0.75, 0.2317], ["Ge", 0.5, 0.0, 0.2317], ["Ge", 0.75, 0.25, 0.2317], ["Ge", 0.5, 0.5, 0.2317], ["Ge", 0.75, 0.75, 0.2317], ["Ge", 0.125, 0.375, 0.1931], ["Ge", 0.375, 0.125, 0.1931], ["Ge", 0.125, 0.875, 0.1931], ["Ge", 0.375, 0.625, 0.1931], ["Ge", 0.625, 0.375, 0.1931], ["Ge", 0.875, 0.125, 0.1931], ["Ge", 0.625, 0.875, 0.1931], ["Ge", 0.875, 0.625, 0.1931], ["Ge", 0.0, 0.25, 0.1545], ["Ge", 0.25, 0.0, 0.1545], ["Ge", 0.0, 0.75, 0.1545], ["Ge", 0.25, 0.5, 0.1545], ["Ge", 0.5, 0.25, 0.1545], ["Ge", 0.75, 0.0, 0.1545], ["Ge", 0.5, 0.75, 0.1545], ["Ge", 0.75, 0.5, 0.1545], ["Ge", 0.125, 0.125, 0.1158], ["Ge", 0.375, 0.375, 0.1158], ["Ge", 0.125, 0.625, 0.1158], ["Ge", 0.375, 0.875, 0.1158], ["Ge", 0.625, 0.125, 0.1158], ["Ge", 0.875, 0.375, 0.1158], ["Ge", 0.625, 0.625, 0.1158], ["Ge", 0.875, 0.875, 0.1158], ["Ge", 0.0059, 0.9985, 0.077], ["Ge", 0.2428, 0.2534, 0.0759], ["Ge", 0.9988, 0.5027, 0.0763], ["Ge", 0.2508, 0.7512, 0.0753], ["Ge", 0.4978, 0.0047, 0.0771], ["Ge", 0.7464, 0.249, 0.0779], ["Ge", 0.5008, 0.5007, 0.0765], ["Ge", 0.7451, 0.7521, 0.0765], ["Ge", 0.1204, 0.381, 0.0351], ["Ge", 0.3676, 0.1248, 0.0381], ["Ge", 0.1298, 0.8798, 0.0345], ["Ge", 0.3863, 0.6338, 0.0368], ["Ge", 0.6197, 0.368, 0.0379], ["Ge", 0.8762, 0.125, 0.0421], ["Ge", 0.6257, 0.8866, 0.0378], ["Ge", 0.87, 0.6263, 0.038], ["Ge", 0.9707, 0.2611, 0.0004], ["Ge", 0.2754, 0.9862, 0.9937], ["Ge", 0.9788, 0.7695, 0.0005], ["Ge", 0.2671, 0.5019, 0.9994], ["Ge", 0.4692, 0.2631, 0.9984], ["Ge", 0.7693, 0.9974, 0.0007], ["Ge", 0.4956, 0.7801, 0.9969], ["Ge", 0.7626, 0.4759, 0.0013], ["Sr", 0.0255, 0.8757, 0.766], ["O", 0.0916, 0.2429, 0.649], ["O", 0.2385, 0.5611, 0.9564], ["O", 0.6359, 0.2967, 0.6022], ["Y", 0.7987, 0.0081, 0.8445], ["Sr", 0.5237, 0.1541, 0.5672], ["O", 0.3744, 0.8689, 0.9796], ["O", 0.679, 0.6783, 0.6449], ["Sr", 0.5012, 0.7472, 0.4433], ["O", 0.2808, 0.5087, 0.8114], ["Sr", 0.9786, 0.2968, 0.8645], ["O", 0.4452, 0.7886, 0.8067], ["Sr", 0.7311, 0.4634, 0.8592], ["O", 0.6402, 0.1454, 0.7094], ["O", 0.1644, 0.1797, 0.4971], ["O", 0.4094, 0.6508, 0.8873], ["Y", 0.9877, 0.332, 0.6941], ["O", 0.5486, 0.5442, 0.5817], ["O", 0.6323, 0.2173, 0.5128], ["O", 0.2737, 0.0448, 0.699], ["Sr", 0.2419, 0.0278, 0.4631], ["Y", 0.0595, 0.5614, 0.917], ["Sr", 0.1036, 0.6331, 0.71], ["Sr", 0.171, 0.0743, 0.8431], ["Y", 0.3308, 0.4373, 0.6993], ["O", 0.3981, 0.7838, 0.5949], ["Y", 0.5358, 0.6611, 0.6894], ["O", 0.8069, 0.8595, 0.8886], ["O", 0.1291, 0.9322, 0.5164], ["O", 0.4647, 0.0244, 0.759], ["O", 0.3786, 0.2921, 0.5776], ["O", 0.2441, 0.0406, 0.9503], ["O", 0.1248, 0.2388, 0.5748], ["O", 0.3795, 0.1631, 0.8433], ["O", 0.1459, 0.417, 0.7299], ["Sr", 0.5679, 0.4018, 0.4695], ["O", 0.8693, 0.879, 0.9844], ["O", 0.8474, 0.2836, 0.6535], ["Sr", 0.8217, 0.5742, 0.7691], ["O", 0.2394, 0.0075, 0.6124], ["Y", 0.7293, 0.1084, 0.4771], ["O", 0.2058, 0.2824, 0.4271], ["O", 0.8811, 0.5688, 0.8972], ["O", 0.7432, 0.9216, 0.4952], ["O", 0.1239, 0.265, 0.8046], ["Y", 0.2596, 0.2075, 0.6192], ["Sr", 0.767, 0.4762, 0.6576], ["O", 0.5647, 0.7388, 0.957], ["O", 0.9062, 0.1118, 0.4991], ["Y", 0.4188, 0.9431, 0.6319], ["Y", 0.1046, 0.4623, 0.7896], ["Sr", 0.5756, 0.7778, 0.861], ["O", 0.7751, 0.2467, 0.8785], ["O", 0.9236, 0.4362, 0.8143], ["O", 0.3934, 0.2863, 0.7307], ["O", 0.7454, 0.0729, 0.9606], ["O", 0.7716, 0.2616, 0.4373], ["Sr", 0.0121, 0.251, 0.4545], ["O", 0.3696, 0.4029, 0.3987], ["Y", 0.4817, 0.4032, 0.617], ["Y", 0.23, 0.4854, 0.4491], ["O", 0.2004, 0.5527, 0.5525], ["Sr", 0.5215, 0.5978, 0.7893], ["O", 0.7457, 0.1328, 0.8], ["O", 0.1209, 0.5864, 0.3993], ["O", 0.9307, 0.4403, 0.5755], ["Y", 0.7217, 0.7211, 0.507], ["O", 0.7368, 0.719, 0.435], ["Sr", 0.88, 0.7322, 0.6224], ["Sr", 0.7859, 0.7131, 0.9373], ["Sr", 0.3203, 0.8594, 0.7285], ["O", 0.6365, 0.6079, 0.7348], ["O", 0.0056, 0.1572, 0.7238], ["Sr", 0.6862, 0.1434, 0.6464], ["O", 0.0197, 0.1907, 0.9614], ["O", 0.5833, 0.996, 0.8513], ["O", 0.5644, 0.3867, 0.7973], ["Sr", 0.6261, 0.3557, 0.7331], ["Y", 0.0183, 0.5783, 0.5377], ["O", 0.8625, 0.3641, 0.9835], ["Sr", 0.3349, 0.4599, 0.8726], ["Sr", 0.4411, 0.0591, 0.901], ["O", 0.3672, 0.382, 0.9837], ["O", 0.3452, 0.6254, 0.7108], ["O", 0.5944, 0.9616, 0.6001], ["O", 0.7176, 0.5198, 0.4981], ["Y", 0.4156, 0.9756, 0.8144], ["O", 0.2899, 0.6939, 0.4324], ["O", 0.1228, 0.6836, 0.8793], ["O", 0.0765, 0.4629, 0.4832], ["Y", 0.0573, 0.0963, 0.5376], ["Sr", 0.4928, 0.5392, 0.939], ["Sr", 0.4003, 0.6052, 0.5367], ["O", 0.0898, 0.8395, 0.7053], ["O", 0.6281, 0.1107, 0.4101], ["Sr", 0.927, 0.013, 0.9261], ["Sr", 0.2535, 0.7277, 0.8284], ["Sr", 0.6023, 0.2245, 0.8397], ["O", 0.923, 0.6917, 0.4988], ["O", 0.2146, 0.9545, 0.7902], ["Sr", 0.2747, 0.7808, 0.9176], ["O", 0.9786, 0.5314, 0.6642], ["O", 0.9744, 0.0746, 0.8659], ["Sr", 0.1991, 0.8316, 0.5728], ["Sr", 0.2369, 0.3473, 0.5301], ["O", 0.5511, 0.5466, 0.4201], ["O", 0.9165, 0.0825, 0.5867], ["O", 0.368, 0.4612, 0.4866], ["O", 0.7526, 0.7577, 0.5663], ["Sr", 0.8728, 0.5421, 0.4542], ["O", 0.3171, 0.9206, 0.8698], ["Y", 0.5858, 0.7344, 0.5957], ["O", 0.8506, 0.8895, 0.8022], ["O", 0.5269, 0.4611, 0.6749], ["O", 0.4748, 0.8525, 0.6813], ["Sr", 0.3671, 0.3148, 0.7954], ["O", 0.0386, 0.6996, 0.5865], ["O", 0.0071, 0.7096, 0.9578], ["O", 0.9491, 0.4083, 0.4084], ["O", 0.6954, 0.5126, 0.9605], ["O", 0.4373, 0.9598, 0.4283], ["O", 0.7014, 0.6402, 0.8268], ["O", 0.1409, 0.3877, 0.9008], ["Sr", 0.0912, 0.0213, 0.6709], ["Sr", 0.1257, 0.5114, 0.6148], ["O", 0.8417, 0.3963, 0.731], ["Sr", 0.8987, 0.2481, 0.7762], ["O", 0.0418, 0.6522, 0.7754], ["Sr", 0.6913, 0.2822, 0.9348], ["Sr", 0.9053, 0.7182, 0.8463], ["Sr", 0.7655, 0.9691, 0.5597], ["Y", 0.9593, 0.2594, 0.6053], ["Y", 0.4495, 0.1212, 0.7059], ["Sr", 0.9544, 0.8883, 0.4762], ["Sr", 0.191, 0.1599, 0.7489], ["Sr", 0.6783, 0.9998, 0.7567], ["O", 0.4918, 0.2023, 0.9557], ["O", 0.8887, 0.8777, 0.406], ["O", 0.2959, 0.4039, 0.6428], ["O", 0.5329, 0.7295, 0.5056], ["O", 0.4485, 0.1409, 0.643], ["O", 0.5438, 0.3973, 0.8936], ["Sr", 0.7218, 0.4128, 0.5539], ["O", 0.0572, 0.0311, 0.4277], ["Sr", 0.2125, 0.2589, 0.9462]]}, "definitions": "The barrier for holes is the channel's valence edge less the insulator's, and that for electrons is the insulator's conduction edge less the channel's. By our own rule, the glass's valence edge passes over one filled level for every 20 anions, which in oxides usually puts it 0.2 to 0.7 eV under the highest, and with nitrogen can put it further. Its conduction edge passes over up to as many empty levels that are spread over fewer than ten atoms.", "run_times": ["r²SCAN and HSE06 on the channel's crystal in our DFT code (8 atoms): 44 s on 16 vCPUs (Intel Xeon).", "melt, quench and vibrations of the glass with PET-MAD, 6 runs (101 atoms): 1,297 to 1,345 s each on 4 vCPUs (AMD EPYC).", "r²SCAN relaxation of the glass in our DFT code, 6 runs (101 atoms): 209 to 614 s each on 16 vCPUs (AMD EPYC, Intel Xeon).", "levels of the glass in our DFT code, once with HSE06 and twice with dielectric-dependent PBE0, 6 runs (101 atoms): 263 to 509 s each on 16 vCPUs (AMD EPYC, Intel Xeon).", "melt and quench of the insulator on the channel with PET-MAD, 10 runs (233 atoms): 493 to 1,026 s each on 16 vCPUs (AMD EPYC, Intel Xeon).", "r²SCAN relaxation of the stack in our DFT code, 10 runs (233 atoms): 293 to 1,273 s each on 16 vCPUs (AMD EPYC, Intel Xeon)."]}